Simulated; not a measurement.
{"formula": "AgHg2AlTe4", "space_group": "I-42m", "property": "point defect", "of": {"defect": "La on Hg's site"}, "method": {"name": "HSE06 supercell at one k-point, with the atoms held where r²SCAN+rVV10 left them after a search in PBEsol, and corrected for its size", "program": "VASP 6.6.1, with our DFT code for the band gap and the permittivities, and pydefect 0.10.1 for the correction", "known_error": "Twenty donors' levels were 0.13 eV from measured ones on average, but the eight deeper than 0.1 eV were 0.3 off and the worst 1.2."}, "notes": ["Charges from +1 to −1 were calculated, in a supercell of 48 atoms whose images lie 11.9 Å apart. There, at one mean-value k-point, away from Γ, VASP relaxed ten defect structures with PBEsol, and then, with r²SCAN+rVV10, the best at each charge that the defect held. A relaxation stops, often at its first step in the second functional, once it is predicted to gain under 4 meV more in the first or 8 meV in the second, and that gain is counted. One that runs out of steps may have up to 50 meV left. The size correction (after Kumagai and Oba) uses a static permittivity of 14.5 to 18.3 by axis.", "Where La has a partly filled d or f shell, its levels are less sure, since its structures and spins come from semilocal functionals, and a hybrid too can misplace such a shell.", "A shallow level's depth isn't the hybrid's own, since the model takes its mass and permittivity from the study in r²SCAN.", "The remaining notes are on the crystal's structure and ground state.", "The ground state's two gaps alone don't show whether spin–orbit coupling has inverted the bands.", "r²SCAN+rVV10 puts Cu's and Ag's filled d levels too high, so such a compound's gap is typically 0.6 to 1.1 eV too narrow, and can close.", "With spin–orbit coupling a gap in r²SCAN+rVV10 is usually too narrow, unless the bands are inverted, so it needn't be nearer the real one than the gap without."], "caution": "Some of these results are doubtful; see the notes after them.", "values": {"host_band_gap_eV": 0.97, "stable_charges": [1, 0], "transition_levels": [{"charges": "+1/0", "above_valence_band_eV": 0.97, "below_conduction_band_eV": 0.0, "kind": "shallow donor"}]}, "structure": {"cell": {"a": 6.433, "c": 12.531}, "sites": [["Ag", "2a", 0, 0, 0], ["Hg", "4d", 0, 0.5, 0.25], ["Al", "2b", 0, 0, 0.5], ["Te", "8i", 0.2401, 0.2401, 0.3834]], "relaxed_in": "r²SCAN+rVV10", "starting_structure": "a calculated one from the Alexandria database"}, "ground_state": {"method": "r²SCAN+rVV10", "program": "our DFT code", "energy_above_hull_meV_per_atom": 2, "magnetic_order": "none"}, "notes_on_the_results": {"notes": ["VASP then ran HSE06 on three of the defect's structures and on the perfect cell, with the atoms held. Those are the states that were stable in r²SCAN or might become so, with any other spin that lay lowest in PBEsol but that neither of the two could hold, and the hybrid hasn't tested any other charge. The valence-band top is the perfect cell's highest level, moved by r²SCAN's step from its k-point to the true top, and the gap of 1.0 eV is HSE06's by our DFT code. These values leave out spin–orbit coupling, which narrows the ground state's gap by 0.21 eV.", "As the Fermi level rises through the gap, the defect's charge goes from +1 to 0. (+1/0) is shallow: no deeper state of its electron was found, and a hydrogen-like model with a calculated band mass of 0.084 free-electron masses binds it by under 0.01 eV. No negative state was found to be stable in the gap (though the crossing (+1/−1) lies only 0.21 eV inside the conduction band).", "Counting from the valence-band top, the study from r²SCAN+rVV10's energies, in the same gap, has (+1/0) shallow, under 0.01 eV from the conduction-band bottom by a hydrogen-like model.", "At a charge of +1, it has 6 Te at 3.06 to 3.52 Å, 1 Ag at 3.20 Å, 1 Hg at 3.38 Å and 1 Al at 3.43 Å, where Hg had 4 Te at 2.82 Å (of which 1 Te is now 4.49 Å away), and lies 2.1 Å off the site.", "At a charge of +1 it has moved so far that it is really an interstitial beside a vacancy. Only the nearest neighbours are listed, so longer bonds may be left out."]}, "run_times": {"this_property": ["Our DFT code, r²SCAN single point, 2 runs (8 atoms): 5 s (32 k-points) and 15 s (147 k-points) on 4 vCPUs (AMD EPYC).", "Our DFT code, r²SCAN single point with band energies, 3 runs (8 atoms): from 11 s (75 k-points, bands at 4 k-points) to 24 s (5×5×5 k-mesh, bands at 61 k-points) on 4 vCPUs (AMD EPYC), summing to 50 s.", "Our DFT code, HSE06 single point with band energies (8 atoms, 75 k-points, bands at 2 k-points): 68 s on 16 vCPUs (AMD EPYC).", "Our DFT code, HSE06 single point (8 atoms, 75 k-points): 53 s on 16 vCPUs (AMD EPYC).", "Our DFT code, r²SCAN DFPT Γ-point phonons, permittivity and Born charges with their ground state (8 atoms, 147 k-points, further k-points of its own for the field's response): 84 s on 16 vCPUs (AMD EPYC).", "pydefect, finite-size charge corrections, 14 runs: 2 to 3 s each on 4 vCPUs (AMD EPYC), summing to 33 s.", "Its runs, timed or not, include those on the perfect crystal, and the semilocal search for the defect's structures."]}}